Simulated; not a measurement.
{"formula": "MgCoBO4", "space_group": "Pnma", "property": "point defect", "of": {"defect": "Si on B's site"}, "method": {"name": "HSE06 supercell at one k-point, with the atoms held where r²SCAN left them after a search in PBEsol, and corrected for its size", "program": "VASP 6.6.1, with our DFT code for the band gap and the permittivities, and pydefect 0.10.1 for the correction"}, "notes": ["Charges from +1 to −1 were calculated, in a supercell of 112 atoms whose images lie 10.3 Å apart. There, at one mean-value k-point, away from Γ, VASP relaxed ten defect structures with PBEsol, and then, with r²SCAN, the best at each charge that the defect held. A relaxation stops, often at its first step in the second functional, once it is predicted to gain under 4 meV more in the first or 8 meV in the second, and that gain is counted. One that runs out of steps may have up to 50 meV left. The size correction (after Kumagai and Oba) uses a static permittivity of 6.6 to 9.0 by axis.", "Only the nearest neighbours are listed, so longer bonds may be left out. The host's Co may turn high-spin beside a defect, which wasn't sought, so lower states may have been missed.", "HSE06 may make the gap of a non-magnetic compound of Co far too wide, as it does pyrite's by over 1 eV, so levels may lie nearer one edge or both than is given.", "The remaining notes are on the crystal's structure and ground state.", "The gap in r²SCAN is typically 20 to 30% too narrow, by our tests."], "caution": "Some of these results are doubtful; see the notes after them.", "structure": {"cell": {"a": 9.837, "b": 5.682, "c": 4.319}, "sites": [["Mg", "4c", 0.2264, 0.25, 0.4898], ["Co", "4a", 0, 0, 0], ["B", "4c", 0.414, 0.25, 0.9151], ["O", "4c", 0.0532, 0.25, 0.7426], ["O", "4c", 0.4173, 0.25, 0.2526], ["O", "8d", 0.1501, 0.5398, 0.2782]], "relaxed_in": "r²SCAN", "starting_structure": "a guess, made by putting other elements into another crystal's structure, and relaxing or resizing it with learned potentials"}, "values": {"host_band_gap_eV": 4.4, "stable_charges": [1, 0], "transition_levels": [{"charges": "+1/0", "above_valence_band_eV": 3.17, "below_conduction_band_eV": 1.23}]}, "ground_state": {"method": "r²SCAN", "program": "our DFT code", "energy_above_hull_meV_per_atom": 0, "magnetic_order": "none"}, "notes_on_the_results": {"notes": ["VASP then ran HSE06 on two of the defect's structures and on the perfect cell, with the atoms held. Those are the states that were stable in r²SCAN or might become so, and the hybrid hasn't tested any other charge. The valence-band top is the perfect cell's highest level, moved by r²SCAN's step from its k-point to the true top, and the gap of 4.4 eV is HSE06's by our DFT code.", "As the Fermi level rises through the gap, the defect's charge goes from +1 to 0. (+1/0) lies 3.17 eV above the valence-band top and 1.23 eV below the conduction-band bottom. No negative state was found to be stable in the gap.", "Counting from the valence-band top, the study from r²SCAN's energies, in the same gap, has (+1/0) at 3.18 eV.", "At a charge of +1, it has 4 O at 1.60 to 1.65 Å, where B had 4 O at 1.46 to 1.53 Å. At a charge of 0, with one unpaired electron and 87% of the atoms' spin on one Co, it has 4 O at 1.60 to 1.64 Å, where B had 4 O at 1.46 to 1.53 Å.", "At a charge of 0, HSE06 leaves a force of 1.8 eV/Å, net of any in the perfect cell, on an atom, so that state might gain up to some tenths of an eV by relaxing.", "At a charge of −1 the extra electrons spread widely from each of the search's usual starting structures that settled in PBEsol, whose conduction band lies too low. So four distorted starting structures were relaxed again at a k-point where that band lies 0.16 eV higher. None gave a settled structure with those electrons localised in the gap. A DX centre isn't ruled out."], "on_the_method": {"known_error": "Twenty donors' levels were 0.13 eV from measured ones on average, but the eight deeper than 0.1 eV were 0.3 off and the worst 1.2."}}, "run_times": {"this_property": ["Our DFT code, r²SCAN single point (28 atoms, 40 k-points): 10 s on 4 vCPUs (Intel Xeon).", "Our DFT code, HSE06 single point with band energies (28 atoms, 48 k-points, bands at 2 k-points): 2.0 min on 16 vCPUs (Intel Xeon).", "Our DFT code, r²SCAN single point with band energies (28 atoms, 105 k-points, bands at 4 k-points): 15 s on 4 vCPUs (Intel Xeon).", "Our DFT code, r²SCAN DFPT Γ-point phonons, permittivity and Born charges with their ground state (28 atoms, 60 k-points, further k-points of its own for the field's response): 1.7 min on 16 vCPUs (Intel Xeon).", "pydefect, finite-size charge corrections, 11 runs: 2 to 3 s each on 4 vCPUs (AMD EPYC), summing to 25 s.", "Its runs, timed or not, include those on the perfect crystal, and the semilocal search for the defect's structures."]}}